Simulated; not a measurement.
{"formula": "NiGe", "space_group": "Pnma", "property": "orbital make-up of the electronic states", "method": {"name": "r²SCAN, with Löwdin's projections of the states", "program": "our DFT code", "known_error": "In our tests on 61 crystals, our DFT code and VASP agreed within 0.05 eV on a centre and 1 point on a share nine times in ten, but another choice of orbitals often changes a share by 10 to 60% of itself, and typically moves a centre by 0.1 eV, or by 0.3 for an early metal's d and 0.7 for a metal's p."}, "notes": ["Our DFT code projects the states on free atoms' orbitals, made orthogonal by Löwdin's method, and our own script averages over energy, so counts and shares are approximate.", "A shell's centre is the mean energy of the middle 80% of its filled states, over all its element's atoms, and its marks are the means around their 10% and 90% points. Its count includes its share of the bonds, so a formally empty shell has one too.", "Energies are from the Fermi level, and states are counted down to −12 eV, or −17 for Ge 4s and Ge 4p. A shell may have gaps between its marks, so its centre is a mean and needn't be a level. Weight in a distant band can pull a mark far out, and the centre too.", "Densities of states are of both spins, and are converged to about 5%, except beside narrow peaks and in dips. Those at the Fermi level are averaged over about 0.1 eV, so beside a steep edge they take in its tail.", "The rest of the states lies in shells that aren't named, such as most elements' outer s, or in no orbital, as between the atoms. Most metals' empty p shells aren't projected on, so their neighbours' counts and shares take in part of that weight."], "values": {"filled_shells": {"Ni 3d": {"electrons_per_atom": 8.9, "centre_eV": -2.57, "lower_mark_eV": -4.2, "upper_mark_eV": -1.4}, "Ge 4s": {"electrons_per_atom": 1.5, "centre_eV": -9.19, "lower_mark_eV": -11.9, "upper_mark_eV": -3.9}, "Ge 4p": {"electrons_per_atom": 2.9, "centre_eV": -4.19, "lower_mark_eV": -8.5, "upper_mark_eV": -1.3}}, "states_at_the_fermi_level_per_eV_per_atom": 0.28, "mean_states_per_eV_per_atom_in_ranges_from_the_fermi_level": {"−1.5 to 0 eV": 0.48, "−0.3 to 0 eV": 0.28, "0 to 0.3 eV": 0.31, "0 to 1.5 eV": 0.37}, "shares_at_the_fermi_level_percent": {"Ni 3d": 54, "Ge 4p": 33, "Ge 4s": 10, "the rest": 4}, "states_at_the_fermi_level_per_eV_per_atom_of_its_element": {"Ni 3d": 0.31, "Ge 4s": 0.055, "Ge 4p": 0.19}}, "structure": {"cell": {"a": 5.295, "b": 3.464, "c": 5.794}, "sites": [["Ni", "4c", 0.0053, 0.25, 0.1925], ["Ge", "4c", 0.1904, 0.25, 0.5869]], "relaxed_in": "r²SCAN", "starting_structure": "a measured one from the Crystallography Open Database"}, "ground_state": {"method": "r²SCAN", "program": "our DFT code", "energy_above_hull_meV_per_atom": 0, "magnetic_order": "none"}, "notes_on_the_results": {"notes": ["Within 1.5 eV of the Fermi level the density of states, per eV and atom and averaged over about 0.1 eV, is highest (1.18) at the lower end of that range. Within 1.5 eV of the Fermi level it is lowest (0.28) at −0.10 eV."]}, "run_times": {"this_property": ["Our DFT code, r²SCAN single point with density of states (8 atoms, 420 k-points, 2,964-point k-mesh for the density of states): 34 s on 16 vCPUs (AMD EPYC)."]}}